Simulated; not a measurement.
{"formula": "Mg4Ta2O9", "space_group": "P-3c1", "property": "lattice thermal conductivity", "of": {"temperature_K": 600}, "method": {"name": "the phonons' Boltzmann equation with three-phonon, four-phonon and isotope scattering, and wave-like tunnelling between branches, on forces from r²SCAN", "program": "The DFT code, phono3py 4.13 and FourPhonon 1.3, with our own scripts for the force constants", "known_error": "In our test of r²SCAN near 300 K on 44 crystals that are bonded in three dimensions, it lay typically 13% above single crystals' measured values and 50% above polycrystals', and one in ten was off by a factor of 2."}, "notes": ["The conductivity is a mean over directions, for the perfect lattice as it is at 0 K, whether or not that survives to this temperature.", "The force constants were fitted to the forces in 48 randomly displaced supercells, with Born charges found by perturbation theory with r²SCAN.", "The strongest bonds set the cubic forces' share, which says little of a loosely held atom.", "The carriers' medians are weighted by the heat that each mode carries, and that of the free path needn't be the product of the other two. These medians follow whichever modes still carry the heat, so more scattering can raise them.", "Branches are counted from the lowest at each wavevector.", "The phonons' mesh has 147 wavevectors, and a listed mode's share of the heat is that of all its equivalent wavevectors together. The modes nearest Γ also stand for the longer waves that the mesh misses, so their shares, and those of the lowest frequencies, depend on the mesh.", "Tunnelling between branches is in the conductivity, and is left out of the shares of the heat and of the medians. Tunnelling isn't calculated again for any figure in grains, with one isotope or without four-phonon scattering.", "The grains' walls are taken to scatter every phonon.", "Wavevectors q are in the reciprocal axes of the conventional cell.", "The values leave out spin–orbit coupling.", "The remaining notes are on the crystal's structure and ground state.", "In a wide-gap oxide of Ti, V, Nb, Ta, Mo or W, the gap in r²SCAN is typically 0 to 15% below the measured edge of absorption, by our tests."], "structure": {"cell": {"a": 5.155, "c": 14.029}, "sites": [["Mg", "4d", "1/3", "2/3", 0.0162], ["Mg", "4d", "1/3", "2/3", 0.3094], ["Ta", "4c", 0, 0, 0.1427], ["O", "6f", 0.2885, 0, 0.25], ["O", "12g", 0.0287, 0.3467, 0.9153]], "relaxed_in": "r²SCAN", "starting_structure": "a measured one from the Crystallography Open Database"}, "values": {"conductivity_W_per_m_K": 3.9, "conductivity_by_axis_W_per_m_K": {"a": 3.8, "b": 3.8, "c": 4.0}, "isotopically_pure_conductivity_W_per_m_K": 3.9, "conductivity_in_100_nm_grains_W_per_m_K": 3.0, "lattice_thermal_diffusivity_mm2_per_s": 1.1, "isochoric_heat_capacity_MJ_per_m3_K": 3.53, "heat_carriers": {"median_free_path_nm": 27, "median_speed_km_per_s": 3.5, "median_lifetime_ps": 6.9, "percent_of_heat_capacity_that_carries_half_the_heat": 0.41}, "frequency_below_which_heat_is_carried_cm-1": {"50%": 70, "90%": 137}, "percent_of_heat_by_frequency_cm-1": {"0 to 50": 16, "50 to 100": 66, "100 to 150": 9, "150 to 200": 1, "200 to 250": 2, "250 to 300": 2, "over 300": 5}, "percent_of_heat_by_branch": {"1": 15, "2": 31, "3": 22, "4": 6, "5": 7, "6": 2, "7 to 90": 17}, "modes_that_carry_the_most_heat": [{"branch": 3, "at": "q = (1/7, 0, 0)", "equivalent_wavevectors": 6, "frequency_cm-1": 72, "speed_km_per_s": 6.2, "lifetime_ps": 7.0, "percent_of_heat": 9.0}, {"branch": 3, "at": "q = (0, 0, 1/3)", "equivalent_wavevectors": 2, "frequency_cm-1": 53, "speed_km_per_s": 6.4, "lifetime_ps": 24, "percent_of_heat": 8.8}, {"branch": 2, "at": "q = (1/7, 0, 0)", "equivalent_wavevectors": 6, "frequency_cm-1": 39, "speed_km_per_s": 3.6, "lifetime_ps": 18, "percent_of_heat": 7.9}, {"branch": 2, "at": "q = (0, 1/7, 1/3)", "equivalent_wavevectors": 6, "frequency_cm-1": 53, "speed_km_per_s": 3.7, "lifetime_ps": 21, "percent_of_heat": 7.8}, {"branch": 2, "at": "q = (1/7, 0, 1/3)", "equivalent_wavevectors": 6, "frequency_cm-1": 51, "speed_km_per_s": 3.8, "lifetime_ps": 16, "percent_of_heat": 6.4}, {"branch": 1, "at": "q = (0, 1/7, 1/3)", "equivalent_wavevectors": 6, "frequency_cm-1": 51, "speed_km_per_s": 3.6, "lifetime_ps": 12, "percent_of_heat": 4.2}, {"branch": 5, "at": "q = (1/7, 0, 1/3)", "equivalent_wavevectors": 6, "frequency_cm-1": 85, "speed_km_per_s": 5.5, "lifetime_ps": 4.1, "percent_of_heat": 3.4}, {"branch": 1, "at": "q = (1/7, 0, 0)", "equivalent_wavevectors": 6, "frequency_cm-1": 36, "speed_km_per_s": 3.4, "lifetime_ps": 7.9, "percent_of_heat": 3.0}], "heat_capacity_weighted_anharmonic_linewidth_percent_of_frequency": 3.9, "cubic_forces_at_classical_thermal_displacements_percent_of_harmonic": 21, "four_phonon_percent_of_heat_carrying_phonons_scattering": 7, "tunnelling_percent_of_conductivity": 20}, "ground_state": {"method": "r²SCAN", "program": "dft", "energy_above_hull_meV_per_atom": 0, "magnetic_order": "none"}, "notes_on_the_results": {"notes": ["The conductivity would be 7% higher without four-phonon scattering, and unchanged in the relaxation-time approximation.", "Our own correction for the longest sound waves, which phono3py's mesh samples poorly, gives 18% of the conductivity.", "A separate calculation of its harmonic spectrum, by frozen waves, found no imaginary mode at its own wavevectors."]}, "run_times": {"this_property": ["Drawing of randomly displaced supercells: 3 s on 4 vCPUs (Intel Xeon).", "r²SCAN single point, 52 runs: from 11 s (90 atoms, 3 k-points) to 3.3 min (150 atoms, 2×2×2 k-mesh) on 16 vCPUs, summing to 34 min.", "r²SCAN DFPT permittivity and Born charges with their ground state (30 atoms, 36 k-points, 36-point k-mesh for the field's response in a reduced basis): 1.7 min on 16 vCPUs (AMD EPYC).", "phono3py and FourPhonon, phonon Boltzmann transport with three-phonon scattering and randomly sampled four-phonon processes, after a fit of force constants to given forces (30 atoms, 147 three-phonon q-points): 3.6 min on 16 vCPUs (Intel Xeon).", "Together these used 10 vCPU-hours."]}}